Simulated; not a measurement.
{"formula": "Ho2Co3Si5", "space_group": "C2/c", "property": "Bader charges", "method": {"name": "r²SCAN, with Bader's analysis of the density", "program": "our DFT code", "known_error": "In our tests on ten compounds of lanthanides with 4f in the core, our DFT code's charge on the lanthanide was 0.03 to 0.08 e higher than VASP's, and no other element's differed by more."}, "notes": ["Sites are numbered by element in the order of the structure's list, and are given only where an element's atoms differ by 0.05 e or more.", "A Bader charge is not an oxidation state: in a salt it's usually smaller, and in an alloy it also counts how the atoms share the space.", "Our own script averages the atoms' charges, and gives any maximum of the density on a bond between two like atoms of a non-metal or metalloid to those atoms.", "Electrons between the atoms, as in an electride, count as an atom's unless the density has a maximum there.", "The remaining notes are on the crystal's structure and ground state.", "Ho is calculated as trivalent, with its 4f electrons held in the core, so their moment and levels are left out. Its PAW file is pslibrary's, regenerated with an added f projector that was set by agreement with VASP.", "r²SCAN can give a metal moments that are too large, or that the real one lacks, and can choose the wrong order."], "caution": "The crystal's structure or ground state is in some doubt; see the notes after the results.", "structure": {"cell": {"a": 10.65, "b": 11.324, "c": 5.459, "beta": 118.66}, "sites": [["Ho", "8f", 0.2336, 0.1358, 0.2355], ["Co", "4e", 0, 0.5039, 0.25], ["Co", "8f", 0.0992, 0.1382, 0.6273], ["Si", "4e", 0, 0.0118, 0.25], ["Si", "4e", 0, 0.2693, 0.25], ["Si", "4e", 0, 0.715, 0.25], ["Si", "8f", 0.1623, 0.4007, 0.1646]], "relaxed_in": "r²SCAN", "starting_structure": "a calculated one from the Materials Project"}, "values": {"mean_charges_e": {"Ho": 1.58, "Co": -0.78, "Si": -0.17}, "charges_of_unlike_sites_e": {"Co1": -0.45, "Co2": -0.94, "Si1": 0.12, "Si2": -0.24, "Si3": -0.1, "Si4": -0.3}, "mean_basin_volumes_Å3": {"Ho": 14.5, "Co": 13.9, "Si": 14.8}}, "ground_state": {"method": "r²SCAN", "program": "our DFT code", "energy_above_hull_meV_per_atom": 0, "magnetic_order_without_4f_moments": "ferromagnetic", "kind_of_order_is_decided_in_this_method": false}, "notes_on_the_results": {"notes": ["The remaining notes are on the crystal's structure and ground state.", "The crystal's relaxation began in space group Ibam with 20 atoms in the primitive cell, and didn't keep that symmetry.", "The magnetic order is undecided, since an order that lay near or below parallel spins in rougher runs has no final run on this structure."]}, "run_times": {"this_property": ["Our DFT code, r²SCAN single point with Bader charges (40 atoms, 192 k-points, spin-polarised): 9.3 min on 16 vCPUs (AMD EPYC)."]}}